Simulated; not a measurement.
{"formula": "Ni2MnGa", "space_group": "Fm-3m", "property": "the elastic constants, and the bulk, shear and Young's moduli, in a hybrid", "method": {"name": "small strains in a hybrid, starting from the crystal as relaxed in r²SCAN0", "program": "dft", "run_in": "r²SCAN0", "as_run": ["There are no reliable elastic constants in r²SCAN0. By its stresses some strain costs next to nothing, or lowers the energy. That shows little in a magnet with next to no gap, since in our tests of HSE06 this calculation made 3 of 14 such crystals seem unstable, bcc Fe and fcc Ni among them."], "in_general": "The crystal is strained slightly along each independent direction, in the hybrid that relaxed it and its own magnetic order. Each cell's atoms are relaxed on a coarse k-mesh, and r²SCAN's change of stress on a fine one corrects for that, except in a magnetic or correlated insulator, or where a strain nearly closes r²SCAN's gap. The moduli are Hill's means at 0 K. The DFT code relaxes the crystal and each strained cell's atoms, and gives the stresses. Our own scripts combine them and fit the constants."}, "caution": "Some of these results are doubtful; see the notes after them.", "values": {"bulk_modulus_in_GPa": null, "shear_modulus_in_GPa": null, "Young's_modulus_in_GPa": null}, "structure": {"cell": {"a": 5.835}, "sites": [["Ni", "8c", 0.25, 0.25, 0.25], ["Mn", "4a", 0, 0, 0], ["Ga", "4b", 0.5, 0.5, 0.5]], "relaxed_in": "r²SCAN0", "starting_structure": "a calculated one from the Materials Project"}, "notes_on_the_results": {"notes": ["There are no reliable elastic constants in r²SCAN0. By its stresses some strain costs next to nothing, or lowers the energy. That shows little in a magnet with next to no gap, since in our tests of HSE06 this calculation made 3 of 14 such crystals seem unstable, bcc Fe and fcc Ni among them.", "A linear fit to the stresses all the same gives, in GPa, C₁₁ = 148, C₁₂ = 155, C₄₄ = 107 (atoms relaxed under strains of about 2%). By those the crystal would be mechanically unstable. These numbers may be far off, and don't count as results."]}, "run_times": {"this_calculation": ["r²SCAN relaxation in a fixed cell for the elastic constants, 3 runs (4 atoms, 18×18×18 k-mesh, spin-polarised): from 12 s (1 step) to 2.5 min (3 steps) on 16 vCPUs, summing to 4.1 min.", "r²SCAN0 relaxation in a fixed cell for the elastic constants, 3 runs (4 atoms, 432 k-points, spin-polarised): from 1.8 min (1 step) to 6.8 min (3 steps) on 16 vCPUs (Intel Xeon), summing to 13 min.", "r²SCAN single point for the elastic constants, 6 runs (4 atoms, spin-polarised): from 17 s (432 k-points) to 92 s (18×18×18 k-mesh) on 4 vCPUs (AMD EPYC), summing to 5.2 min.", "r²SCAN single point for the elastic constants, 2 runs (4 atoms, 18×18×18 k-mesh, spin-polarised): 27 to 43 s each on 16 vCPUs.", "r²SCAN0 single point for the elastic constants, 2 runs (4 atoms, 9×9×9 k-mesh, spin-polarised): 4.7 to 5.6 min each on 16 vCPUs (Intel Xeon).", "Together these used 8.0 vCPU-hours."]}}